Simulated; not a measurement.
{"formula": "Na2S", "space_group": "Fm-3m", "property": "the elastic constants, and the bulk, shear and Young's moduli", "method": {"name": "small strains, starting from the crystal as relaxed in LAK", "program": "VASP 6.6.1", "run_in": "LAK", "as_run": ["VASP strained the relaxed crystal, in LAK."], "in_general": "The cell is strained slightly along each independent direction, its atoms are relaxed, and the elastic constants are read from the stresses, in the ground state's own method and magnetic order. The moduli are Hill's means for a dense polycrystal at 0 K. They say how a perfect crystal gives at first, and nothing of when it yields or breaks. Our DFT code, VASP or ABINIT gives the forces and stresses, and our own scripts fit the constants to them. Outside our DFT code they also relax the atoms, and they correct VASP's stress for its cutoff."}, "notes": ["VASP strained the relaxed crystal, in LAK."], "structure": {"cell": {"a": 6.466}, "sites": [["Na", "8c", 0.25, 0.25, 0.25], ["S", "4a", 0, 0, 0]], "relaxed_in": "LAK", "starting_structure": "a measured one from the Crystallography Open Database"}, "values": {"bulk_modulus_in_GPa": 33, "shear_modulus_in_GPa": 22, "Young's_modulus_in_GPa": 54}, "notes_on_the_results": {"notes": ["Elastic constants in GPa (atoms relaxed under strains of about 1%): C₁₁ = 61.9, C₁₂ = 18.6, C₄₄ = 22.6.", "A polycrystal, by Hill's mean: bulk modulus 33.1 GPa, shear modulus 22.2 GPa, Young's modulus 54.4 GPa, Poisson's ratio 0.23."]}, "run_times": {"this_calculation": ["The learned potential PET-OMat, finite-difference Hessian to precondition DFT's relaxation, 2 runs (3 atoms): 10 s each on 4 vCPUs (AMD EPYC).", "VASP, LAK relaxation in a fixed cell for the elastic constants, 2 runs (3 atoms, 7×7×7 k-mesh): 95 s (3 steps) and 3.1 min (6 steps) on 4 vCPUs (AMD EPYC).", "Together these used 20 vCPU-minutes."]}}